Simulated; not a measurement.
{"material": "amorphous B₀.₅Sc₀.₅O₁.₂₉N₀.₁₄ on 4H-SiC", "family": "amorphous insulators on GaN and silicon carbide", "design": {"channel": "4H-SiC", "host": "Sc", "guest": "B", "share": 0.5, "nitrogen": 0.1}, "what": "one cell of amorphous B₀.₅Sc₀.₅O₁.₂₉N₀.₁₄", "formula": "Sc25B25N8O63", "method": "Quenched from the melt with the learned potential PET-MAD, which also gave the vibrations, and relaxed with its cell in r²SCAN (our DFT code). The gap with vibrations is from one snapshot, so its difference from the gap at rest is noisy. A gap is at Γ. It passes over one filled level for every 20 anions, and up to as many empty ones that are spread over fewer than ten atoms. The optical permittivity is from r²SCAN in VASP.", "check_against_measurements": {"summary": "Barriers for holes were compared with 18 photoemission values from three groups, mostly of simple oxides on GaN. A change of insulator within one group's values was 0.63 eV off, against 1.03 eV for predicting no change, but among the metal oxides alone it was hardly better than predicting no change. Barriers for electrons failed the same check (1.6 eV off, no better than no change), and oxynitrides, the interface's own dipole and the other properties are unchecked.", "properties": {"barrier for holes": {"bar": "missed, with an error in a change of 0.63 eV, where 0.5 was allowed and predicting no change gives 1.03", "least_change_taken_as_resolved": "0.65 eV"}}, "failed": {"barrier for electrons": "an error in a change of 1.63 eV, against a bar of 0.50 and 1.60 for predicting no change"}}, "known_limit": "Against 12 measured cases on GaN and SiC, ten of this method's conduction edges were within about 0.8 eV, as often high as low. MgO's was about 3 eV too low, and that of an oxide of Al and Ti 1.5 eV too high. So a change in the barrier for electrons between insulators was no better than predicting none.", "caveats": ["By our own rule, a cell is partly crystallised if its cations' strongest Bragg peak is over half a perfect crystal's. Glassy ones have 0.15 to 0.4 of it, and some lie between.", "The hybrid's gaps of these glasses can miss those of real films by about 2 eV either way. Silica's is 9.9 eV against a measured 8.9 (Afanas'ev and Stesmans, 2000), and MgO's barriers on GaN are 2.3 eV for holes and 0.1 for electrons, against a measured 1.2 and 2.8 (Supardan and colleagues, 2019)."], "quench_ps": 14.7, "partly_crystallised": false, "density_g_cm3": 2.865, "optical_permittivity_zz": 3.391, "gap_ev": {"r2scan": 4.016, "hse06": 5.197, "dielectric_dependent_pbe0": 6.39, "dielectric_dependent_pbe0_with_vibrations": 6.186}, "cations": {"B": {"anions_around": 3.08, "median_bond_angstrom": 1.399}, "Sc": {"anions_around": 6.12, "median_bond_angstrom": 2.136}}, "largest_force_left_ev_angstrom": 0.027, "structure_from_learned_potential": {"lattice_angstrom": [[11.405, 0.0, 0.0], [0.0, 11.405, 0.0], [0.0, 0.0, 11.405]], "sites_fractional": [["B", 0.4388, 0.2302, 0.7656], ["B", 0.5953, 0.3237, 0.3948], ["O", 0.5855, 0.3726, 0.0149], ["B", 0.81, 0.246, 0.5519], ["N", 0.8357, 0.9237, 0.7304], ["N", 0.929, 0.1637, 0.2187], ["O", 0.6252, 0.9381, 0.7315], ["Sc", 0.1873, 0.5868, 0.5119], ["Sc", 0.4266, 0.3918, 0.6056], ["O", 0.2106, 0.0005, 0.1903], ["Sc", 0.1938, 0.19, 0.7268], ["O", 0.4247, 0.7416, 0.7559], ["B", 0.9599, 0.922, 0.7512], ["O", 0.2444, 0.7071, 0.6467], ["N", 0.6137, 0.777, 0.3191], ["O", 0.3966, 0.9385, 0.6139], ["B", 0.1604, 0.3594, 0.4976], ["Sc", 0.3014, 0.2474, 0.0106], ["O", 0.8592, 0.5608, 0.636], ["Sc", 0.0949, 0.1248, 0.1358], ["O", 0.7176, 0.5107, 0.086], ["O", 0.9504, 0.5929, 0.0107], ["O", 0.4569, 0.1445, 0.2977], ["O", 0.4543, 0.9582, 0.1398], ["Sc", 0.7364, 0.0809, 0.7585], ["Sc", 0.4507, 0.9624, 0.7883], ["O", 0.3135, 0.4211, 0.0531], ["O", 0.0682, 0.4474, 0.4986], ["B", 0.1985, 0.3298, 0.2665], ["O", 0.7711, 0.1445, 0.5963], ["O", 0.4019, 0.5696, 0.6508], ["B", 0.9578, 0.7312, 0.4118], ["B", 0.7243, 0.8683, 0.7188], ["O", 0.515, 0.1308, 0.8046], ["O", 0.1351, 0.266, 0.5785], ["B", 0.6315, 0.7219, 0.2078], ["O", 0.6556, 0.4272, 0.3989], ["O", 0.9555, 0.164, 0.9873], ["B", 0.3487, 0.6686, 0.6852], ["Sc", 0.6849, 0.3985, 0.7465], ["O", 0.5509, 0.6791, 0.1293], ["O", 0.0197, 0.3992, 0.0297], ["O", 0.7162, 0.7536, 0.6866], ["B", 0.4923, 0.0635, 0.1061], ["O", 0.8656, 0.2659, 0.4424], ["B", 0.4324, 0.7434, 0.8793], ["O", 0.0122, 0.0139, 0.3524], ["Sc", 0.1186, 0.1246, 0.4668], ["O", 0.7722, 0.3068, 0.0804], ["O", 0.2104, 0.8471, 0.3745], ["N", 0.936, 0.6577, 0.803], ["O", 0.8216, 0.9913, 0.2574], ["Sc", 0.8602, 0.5887, 0.1695], ["Sc", 0.0984, 0.8759, 0.2335], ["O", 0.3337, 0.249, 0.8364], ["B", 0.0577, 0.1716, 0.9186], ["O", 0.7381, 0.254, 0.8387], ["O", 0.2684, 0.4212, 0.5247], ["O", 0.7234, 0.0576, 0.9526], ["B", 0.6285, 0.5088, 0.4871], ["B", 0.8821, 0.5558, 0.7582], ["B", 0.1577, 0.6955, 0.0351], ["Sc", 0.555, 0.5514, 0.984], ["O", 0.7507, 0.7269, 0.1707], ["Sc", 0.2082, 0.8945, 0.6641], ["B", 0.0462, 0.5134, 0.0342], ["O", 0.4444, 0.1375, 0.0269], ["O", 0.614, 0.5567, 0.8227], ["O", 0.2253, 0.7796, 0.0951], ["O", 0.5103, 0.3339, 0.7547], ["O", 0.0074, 0.9562, 0.0959], ["O", 0.2757, 0.0841, 0.4216], ["O", 0.0313, 0.8565, 0.6756], ["N", 0.0844, 0.7452, 0.947], ["O", 0.8004, 0.3508, 0.6099], ["O", 0.6398, 0.2484, 0.3067], ["O", 0.3777, 0.7951, 0.2753], ["O", 0.2703, 0.9383, 0.8181], ["O", 0.1534, 0.053, 0.624], ["Sc", 0.8507, 0.0487, 0.074], ["Sc", 0.3484, 0.9776, 0.2952], ["O", 0.0263, 0.672, 0.4871], ["Sc", 0.7855, 0.8328, 0.3134], ["Sc", 0.4086, 0.787, 0.1013], ["Sc", 0.899, 0.7405, 0.6401], ["O", 0.5986, 0.4649, 0.5973], ["O", 0.6006, 0.1131, 0.1528], ["Sc", 0.6162, 0.1938, 0.9594], ["Sc", 0.1354, 0.9285, 0.9488], ["O", 0.3811, 0.21, 0.645], ["O", 0.4679, 0.8463, 0.9274], ["O", 0.0106, 0.9788, 0.8417], ["O", 0.8621, 0.788, 0.4632], ["O", 0.4895, 0.9749, 0.4347], ["O", 0.2158, 0.2451, 0.1833], ["O", 0.8787, 0.471, 0.2983], ["O", 0.5057, 0.2966, 0.4651], ["O", 0.2804, 0.6475, 0.3866], ["B", 0.234, 0.4784, 0.1183], ["B", 0.2887, 0.7572, 0.3471], ["O", 0.5137, 0.7882, 0.5208], ["N", 0.6265, 0.6274, 0.48], ["Sc", 0.8979, 0.4522, 0.4907], ["N", 0.1648, 0.1289, 0.9647], ["B", 0.563, 0.1659, 0.2559], ["O", 0.1626, 0.2967, 0.3781], ["B", 0.6937, 0.3961, 0.0642], ["B", 0.9892, 0.6737, 0.912], ["Sc", 0.5789, 0.6435, 0.6627], ["B", 0.4681, 0.9001, 0.5233], ["N", 0.1541, 0.5701, 0.0682], ["O", 0.8473, 0.4581, 0.8196], ["O", 0.962, 0.74, 0.289], ["O", 0.2085, 0.4455, 0.2346], ["O", 0.4072, 0.6527, 0.9508], ["B", 0.5833, 0.7314, 0.4299], ["Sc", 0.8306, 0.2995, 0.2681], ["O", 0.043, 0.2429, 0.8214], ["Sc", 0.423, 0.1316, 0.4877], ["B", 0.921, 0.0593, 0.2861], ["Sc", 0.8979, 0.3234, 0.9202]]}, "structure_after_r2scan": {"lattice_angstrom": [[11.08, -0.052, 0.01], [-0.052, 11.859, -0.167], [0.01, -0.167, 11.091]], "sites_fractional": [["B", 0.4446, 0.2342, 0.7574], ["B", 0.5945, 0.3433, 0.3847], ["O", 0.5592, 0.3449, 0.0174], ["B", 0.7957, 0.2441, 0.5363], ["N", 0.8242, 0.9284, 0.7065], ["N", 0.9321, 0.1442, 0.2033], ["O", 0.6105, 0.935, 0.7302], ["Sc", 0.188, 0.5859, 0.5224], ["Sc", 0.4221, 0.4019, 0.6056], ["O", 0.2305, 0.0019, 0.2063], ["Sc", 0.197, 0.1964, 0.7207], ["O", 0.424, 0.7419, 0.7624], ["B", 0.9394, 0.9252, 0.7611], ["O", 0.2362, 0.7167, 0.6529], ["N", 0.6179, 0.7728, 0.3202], ["O", 0.3937, 0.946, 0.6203], ["B", 0.1528, 0.3618, 0.4939], ["Sc", 0.3246, 0.241, 0.0129], ["O", 0.8419, 0.5591, 0.6316], ["Sc", 0.1135, 0.1117, 0.1367], ["O", 0.688, 0.4892, 0.0824], ["O", 0.9539, 0.597, 0.0031], ["O", 0.4684, 0.1484, 0.2984], ["O", 0.4807, 0.9539, 0.1536], ["Sc", 0.7188, 0.0819, 0.7369], ["Sc", 0.4392, 0.9693, 0.8023], ["O", 0.3415, 0.4366, 0.055], ["O", 0.0602, 0.4488, 0.5004], ["B", 0.1998, 0.3328, 0.2602], ["O", 0.7415, 0.1489, 0.573], ["O", 0.3847, 0.5735, 0.6561], ["B", 0.9684, 0.7376, 0.4203], ["B", 0.7121, 0.8695, 0.7194], ["O", 0.5213, 0.1353, 0.7845], ["O", 0.1293, 0.2699, 0.5742], ["B", 0.6338, 0.7023, 0.2155], ["O", 0.6461, 0.4482, 0.39], ["O", 0.9616, 0.1708, 0.9795], ["B", 0.3402, 0.6754, 0.6915], ["Sc", 0.6849, 0.401, 0.7444], ["O", 0.5438, 0.6624, 0.1396], ["O", 0.9886, 0.4169, 0.0603], ["O", 0.7106, 0.7544, 0.7131], ["B", 0.5074, 0.0509, 0.1025], ["O", 0.8605, 0.2604, 0.4293], ["B", 0.4241, 0.7488, 0.8891], ["O", 0.0159, 0.0113, 0.3455], ["Sc", 0.1205, 0.1284, 0.4609], ["O", 0.7623, 0.3007, 0.0697], ["O", 0.2168, 0.8606, 0.4287], ["N", 0.9504, 0.6476, 0.7921], ["O", 0.8334, 0.9679, 0.2272], ["Sc", 0.8457, 0.5466, 0.1499], ["Sc", 0.1171, 0.8736, 0.2356], ["O", 0.344, 0.2517, 0.8394], ["B", 0.0721, 0.1859, 0.9223], ["O", 0.743, 0.2533, 0.8286], ["O", 0.2649, 0.422, 0.5185], ["O", 0.7266, 0.0545, 0.934], ["B", 0.6179, 0.5235, 0.4863], ["B", 0.8842, 0.5515, 0.751], ["B", 0.1684, 0.6869, 0.0394], ["Sc", 0.5136, 0.5293, 0.9951], ["O", 0.7569, 0.6912, 0.1808], ["Sc", 0.2041, 0.9001, 0.6332], ["B", 0.0431, 0.5185, 0.0402], ["O", 0.4511, 0.1036, 0.0105], ["O", 0.5967, 0.5429, 0.8358], ["O", 0.23, 0.763, 0.116], ["O", 0.5157, 0.334, 0.7462], ["O", 0.0386, 0.9485, 0.0904], ["O", 0.2892, 0.0985, 0.4304], ["O", 0.0315, 0.8634, 0.7062], ["N", 0.1011, 0.7343, 0.9444], ["O", 0.7908, 0.3445, 0.6006], ["O", 0.6422, 0.2693, 0.2933], ["O", 0.3698, 0.8131, 0.2956], ["O", 0.2601, 0.9394, 0.8071], ["O", 0.14, 0.0596, 0.623], ["Sc", 0.8719, 0.0307, 0.0388], ["Sc", 0.3713, 0.9872, 0.3098], ["O", 0.0305, 0.6793, 0.5021], ["Sc", 0.7988, 0.8216, 0.3031], ["Sc", 0.416, 0.7856, 0.1192], ["Sc", 0.8963, 0.7407, 0.6453], ["O", 0.595, 0.4754, 0.5981], ["O", 0.6097, 0.1208, 0.1454], ["Sc", 0.6244, 0.1865, 0.9544], ["Sc", 0.124, 0.9098, 0.9237], ["O", 0.3749, 0.2224, 0.6397], ["O", 0.454, 0.8502, 0.9402], ["O", 0.9618, 0.9692, 0.8745], ["O", 0.8606, 0.7837, 0.4652], ["O", 0.5109, 0.9911, 0.4516], ["O", 0.2252, 0.2502, 0.1749], ["O", 0.8742, 0.4544, 0.2927], ["O", 0.5063, 0.3119, 0.4592], ["O", 0.2775, 0.6636, 0.4008], ["B", 0.2457, 0.481, 0.116], ["B", 0.2884, 0.774, 0.3803], ["O", 0.5145, 0.8044, 0.5242], ["N", 0.6098, 0.6372, 0.4905], ["Sc", 0.8859, 0.4456, 0.4827], ["N", 0.1775, 0.1326, 0.961], ["B", 0.572, 0.1775, 0.2489], ["O", 0.1535, 0.3001, 0.3695], ["B", 0.67, 0.3774, 0.0612], ["B", 0.0019, 0.6666, 0.9058], ["Sc", 0.5754, 0.641, 0.6817], ["B", 0.4771, 0.9138, 0.5334], ["N", 0.1607, 0.5632, 0.0637], ["O", 0.8547, 0.4571, 0.8162], ["O", 0.9887, 0.7551, 0.2995], ["O", 0.2129, 0.4436, 0.2305], ["O", 0.3973, 0.6614, 0.9592], ["B", 0.5804, 0.7395, 0.4363], ["Sc", 0.8438, 0.2847, 0.2499], ["O", 0.0625, 0.2658, 0.8323], ["Sc", 0.4442, 0.1479, 0.4905], ["B", 0.9241, 0.0433, 0.2688], ["Sc", 0.8978, 0.3224, 0.9157]]}, "run_times": ["r²SCAN and HSE06 on the channel's crystal in our DFT code (8 atoms): 8 s on 16 vCPUs (Intel Xeon).", "melt, quench and vibrations of the glass with PET-MAD, 6 runs (121 atoms): 3,296 to 3,415 s each on 4 vCPUs (AMD EPYC).", "r²SCAN relaxation of the glass in our DFT code, 6 runs (121 atoms): 228 to 532 s each on 16 vCPUs (AMD EPYC).", "levels of the glass in our DFT code, once with HSE06 and twice with dielectric-dependent PBE0, 6 runs (121 atoms): 295 to 1,188 s each on 16 vCPUs (AMD EPYC, Intel Xeon).", "melt and quench of the insulator on the channel with PET-MAD, 10 runs (291 atoms): 1,593 to 5,458 s each on 16 vCPUs (AMD EPYC).", "r²SCAN relaxation of the stack in our DFT code, 10 runs (387 atoms): 239 to 724 s each on 16 vCPUs (AMD EPYC, Intel Xeon)."]}